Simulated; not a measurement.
{"formula": "Mg4VPt15", "space_group": "P4/mmm", "property": "relaxed structure and formation energy", "method": {"name": "r²SCAN", "program": "our DFT code", "known_error": "On magnetic metals in our tests, it missed measured formation enthalpies by 0.08 eV per atom and volumes by 2% on average. Its competing phases and elements may have used any of our builds. Put on one zero, their energies agreed within 0.13 meV per atom in nine of ten, but about one magnetic run in fifty ended in another state."}, "notes": ["A learned potential took the relaxation's first steps, and DFT finished it. No distortion of lower symmetry was looked for, except any that an order of spins or orbitals brings, so the crystal may be unstable against one.", "The values with spin–orbit coupling rest on a further run, with no atom moved and the spins started along c. All the others leave it out. In our tests on six compounds, our DFT code and VASP differed by 0.01 eV per atom on average in the coupling's effect on the formation energy.", "The hull is built from a list of measured and predicted phases of these elements, in the same method. Most of those were relaxed by a learned potential and then loosely by DFT, which in a few left the potential's cell as it was.", "In our tests the cohesive energies of 22 transition metals missed by 0.4 eV per atom on average, and a compound carries its elements' errors in proportion.", "The states at the Fermi level are averaged over about 0.1 eV.", "A label such as Mg1 counts that element's sites, in the structure's order.", "The formation energy is relative to hcp Mg, bcc V and fcc Pt.", "Our list of phases has no other structure of this formula, so none was compared.", "r²SCAN can give a metal moments that are too large, or that the real one lacks, and can choose the wrong order."], "caution": "Some of these results are doubtful; see the notes after them.", "values": {"formation_energy_eV_per_atom": -0.62, "energy_above_hull_meV_per_atom": 1, "cohesive_energy_eV_per_atom": 5.46, "band_gap_eV": 0.0, "states_at_fermi_level_per_eV_per_atom": 0.84, "unenhanced_sommerfeld_coefficient_mJ_per_K2_per_mol_of_atoms": 1.99, "density_g_per_cm3": 16.97, "volume_Å3_per_atom": 15.04, "magnetic_order": "antiferromagnetic", "kind_of_order_is_decided_in_this_method": false, "net_moment_μB_per_formula_unit": 0.0, "formation_energy_with_spin_orbit_eV_per_atom": -0.594, "band_gap_with_spin_orbit_eV": 0.0, "states_at_fermi_level_with_spin_orbit_per_eV_per_atom": 0.88, "dimensions_of_bonding": 3, "is_polar": false, "nearest_neighbours_Å": {"Pt–Pt": 2.72, "V–Pt": 2.72, "Mg–Pt": 2.76}, "neighbours": {"Mg1 and Mg2": "12 Pt at 2.76 to 2.82 Å [cuboctahedron]", "V": "12 Pt (8 at 2.72 and 4 at 2.77 Å) [cuboctahedron]", "Pt1": "8 Pt at 2.72 Å and 4 V at 2.77 Å [cuboctahedron]", "Pt2, Pt3, Pt4 and Pt6": "8 Pt at 2.77 to 2.80 Å and 4 Mg at 2.76 to 2.78 Å [cuboctahedron]", "Pt5": "2 V at 2.72 Å, 8 Pt (2 at 2.72, 4 at 2.77 and 2 at 2.80 Å) and 2 Mg at 2.82 Å [cuboctahedron]"}, "shortest_distances_of_other_pairs_Å": {"Mg–Mg": 3.9, "V–V": 3.92, "Mg–V": 3.93}, "lowest_mixture_of_other_formulas": [{"formula": "MgPt3", "space_group": "Pm-3m", "share_of_atoms": 0.6, "formation_energy_eV_per_atom": -0.625, "structure_is_from": "the Materials Project"}, {"formula": "MgVPt6", "space_group": "P4/mmm", "share_of_atoms": 0.4, "formation_energy_eV_per_atom": -0.613, "structure_is_from": "Alexandria"}], "energy_above_that_mixture_meV_per_atom": 1}, "structure": {"cell": {"a": 3.917, "c": 19.607}, "sites": [["Mg", "2g", 0, 0, 0.2002], ["Mg", "2g", 0, 0, 0.3993], ["V", "1a", 0, 0, 0], ["Pt", "1c", 0.5, 0.5, 0], ["Pt", "2e", 0, 0.5, 0.5], ["Pt", "2h", 0.5, 0.5, 0.1981], ["Pt", "2h", 0.5, 0.5, 0.3996], ["Pt", "4i", 0, 0.5, 0.0964], ["Pt", "4i", 0, 0.5, 0.2992]], "relaxed_in": "r²SCAN", "before_relaxation": {"source": "a guess, made by putting other elements into another crystal's structure, and relaxing or resizing it with learned potentials", "space_group": "P4/mmm", "cell": {"a": 3.916, "c": 19.649}, "sites": [["Mg", "2g", 0, 0, 0.2007], ["Mg", "2g", 0, 0, 0.3997], ["V", "1a", 0, 0, 0], ["Pt", "1c", 0.5, 0.5, 0], ["Pt", "2e", 0, 0.5, 0.5], ["Pt", "2h", 0.5, 0.5, 0.1984], ["Pt", "2h", 0.5, 0.5, 0.3999], ["Pt", "4i", 0, 0.5, 0.0961], ["Pt", "4i", 0, 0.5, 0.2997]]}}, "notes_on_the_results": {"notes": ["The relaxed crystal is itself among the listed phases, one built by analogy with a form of Mg₄VPd₁₅.", "The magnetic order is undecided, since the lowest states are too close to rank with confidence."]}, "run_times": {"relaxation_and_ground_state": ["The learned potential PET-OMat, first guess at the structure, which DFT may not use (20 atoms): 8 s on 4 vCPUs (AMD EPYC).", "Our DFT code, r²SCAN single point, 2 runs (20 atoms): 10 s (128 k-points, light settings) and 13 s (32 k-points, spin-polarised) on 4 vCPUs (AMD EPYC).", "Our DFT code, r²SCAN single point, 12 runs (spin-polarised): from 8 s (20 atoms, 128 k-points, light settings) to 92 s (20 atoms, 864 k-points) on 16 vCPUs, summing to 7.2 min.", "Our DFT code, r²SCAN relaxation, 4 runs (spin-polarised, 4 steps): from 29 s (20 atoms, 128 k-points) to 4.0 min (40 atoms, 392 k-points) on 16 vCPUs (Intel Xeon), summing to 7.6 min.", "Our DFT code, r²SCAN single point (40 atoms, 200 k-points, spin-polarised): 29 min on 32 vCPUs (Intel Xeon).", "Our DFT code, r²SCAN relaxation (40 atoms, 200 k-points, spin-polarised, 4 steps): 71 min on 32 vCPUs (Intel Xeon).", "Our DFT code, r²SCAN single point with band energies (40 atoms, 200 k-points, bands at 60 k-points, spin-polarised): 83 s on 16 vCPUs (AMD EPYC).", "Our DFT code, r²SCAN single point with density of states (40 atoms, 49 k-points, 392-point k-mesh for the density of states, spin-polarised): 58 s on 16 vCPUs (AMD EPYC).", "Our DFT code, r²SCAN+SOC single point with density of states (40 atoms, 49 k-points, 392-point k-mesh for the density of states): 2.6 min on 16 vCPUs (AMD EPYC).", "Together these used 59 vCPU-hours."]}}